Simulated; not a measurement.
{"material": "amorphous Zn₆₉Hf₂₆Si₅ oxide", "nominal_atomic_percent": {"Hf": 11.26, "O": 56.71, "Si": 2.16, "Zn": 29.87}, "how_its_cells_were_made": "The learned potential PET-MAD-S 1.6 cooled 6 melts of about 100 atoms (starting temperature 3700 to 4400 K) at 82 to 97 K/ps, with its pressure corrected to DFT's, to 45% of their starting temperature, and then to 300 K in a few ps. VASP, in r²SCAN+rVV10 without spin, then relaxed each glass's atoms and volume at 0 K. Springs kept the hot anions from pairing. So fast a quench leaves more disorder than a real glass has, and the composition may really crystallise or unmix.", "cell": "Number 6 of 6. One cell's values scatter about the glass's.", "atoms_in_the_cell": {"Hf": 12, "O": 58, "Si": 2, "Zn": 30}, "structure": {"method": "A learned potential's quench, last relaxed in r²SCAN+rVV10 by our DFT code.", "cubic_cell_side_angstrom": 10.749, "positions_angstrom": {"Hf": [[3.11, 4.48, 0.29], [0.78, 6.9, 5.84], [6.52, 2.8, 3.9], [6.4, 1.07, 1.06], [3.94, 2.01, 9.44], [1.35, 4.02, 3.1], [8.96, 1.89, 6.16], [10.06, 10.59, 0.8], [8.31, 7.84, 5.51], [5.54, 8.5, 2.72], [10.66, 5.26, 10.72], [8.21, 2.59, 9.61]], "O": [[8.24, 1.31, 8.06], [1.13, 3.92, 1.08], [8.22, 8.53, 7.38], [3.85, 8.42, 6.29], [8.19, 3.37, 5.03], [0.06, 1.44, 2.07], [5.0, 4.04, 4.55], [4.94, 5.34, 0.79], [8.72, 5.45, 0.91], [4.54, 5.33, 7.08], [10.74, 6.52, 1.82], [7.59, 4.29, 8.61], [5.76, 10.47, 7.21], [6.6, 7.38, 1.32], [4.29, 9.82, 3.77], [0.47, 8.46, 7.43], [4.91, 7.97, 9.14], [9.93, 3.47, 10.04], [9.97, 3.35, 7.3], [6.65, 2.93, 0.08], [3.86, 8.08, 1.53], [6.53, 9.97, 1.77], [8.35, 0.97, 0.24], [10.13, 6.29, 9.1], [2.27, 8.94, 9.6], [7.82, 1.47, 2.92], [8.64, 6.6, 3.53], [2.41, 2.39, 3.61], [2.95, 5.05, 2.45], [5.11, 0.53, 10.31], [0.34, 0.76, 7.39], [2.0, 6.22, 7.35], [2.26, 3.05, 6.59], [10.51, 2.18, 4.75], [1.85, 5.93, 10.33], [1.6, 10.6, 5.11], [5.29, 1.77, 2.63], [2.02, 3.12, 9.29], [10.22, 8.35, 4.92], [3.1, 0.52, 8.35], [5.31, 2.3, 7.85], [4.26, 4.11, 9.38], [1.75, 7.64, 4.14], [0.97, 9.63, 1.75], [9.17, 9.48, 2.38], [4.17, 1.26, 5.64], [7.08, 6.31, 5.83], [6.88, 8.91, 4.45], [3.35, 2.45, 0.63], [9.67, 6.14, 6.19], [4.87, 6.83, 3.76], [9.97, 4.35, 2.97], [6.92, 4.34, 2.75], [8.87, 10.68, 5.57], [1.17, 5.09, 4.81], [9.35, 9.05, 10.38], [0.52, 0.72, 10.18], [6.73, 1.59, 5.69]], "Si": [[5.47, 1.24, 6.64], [9.38, 5.78, 2.38]], "Zn": [[9.62, 8.16, 8.69], [8.37, 5.18, 4.89], [9.14, 5.13, 7.81], [2.78, 4.47, 7.88], [2.78, 9.12, 4.86], [3.5, 3.23, 5.23], [5.07, 5.12, 2.78], [1.24, 10.31, 8.71], [0.07, 8.37, 2.98], [1.41, 2.0, 0.6], [5.79, 4.39, 8.16], [1.53, 7.3, 8.9], [5.27, 5.9, 5.42], [7.71, 10.31, 7.58], [4.28, 9.77, 9.02], [5.36, 9.31, 5.64], [2.36, 8.94, 0.73], [0.54, 3.62, 5.93], [4.05, 7.12, 7.66], [3.86, 0.94, 3.59], [0.93, 0.91, 3.71], [10.69, 9.97, 6.11], [9.42, 2.49, 3.01], [5.09, 7.17, 0.06], [2.23, 1.05, 6.6], [0.38, 2.32, 8.67], [8.12, 10.42, 3.71], [6.86, 4.77, 0.81], [8.02, 8.55, 0.96], [3.0, 6.93, 2.93]]}}, "density": {"method": "The volume that VASP's r²SCAN+rVV10 gave after the learned potential's quench.", "known_error": "It was 4% from the measured density (root mean square) in 45 oxide glasses and dense films.", "g_per_cm3": 6.8}, "thermal_conductivity": {"method": "Calculated by the harmonic theory of Allen and Feldman, in r²SCAN+rVV10 without spin, by our plane-wave PAW DFT code. That relaxed the cell's atoms again at its volume, to 0.003 eV/Å, and found its force constants by perturbation theory, at 500 eV and Γ. They were interpolated to 4×4×4 wavevectors, with the long-ranged forces of the Born charges. A mode's diffusivity sums its couplings to the others by the heat flux, and we gave that sum's delta function a Gaussian's standard deviation of 0.95 meV, which is four spacings of the lower half of the modes. The modes have Bose–Einstein statistics, and the structure is frozen at every temperature. Anharmonicity, the long free paths of sound waves, any electrons' heat and a film's interfaces are left out.", "known_error": "It usually reads low, and it failed its check on films. For about 55 bulk oxide glasses at room temperature, it gave a median 0.8 of the measured value, and 0.65 to 1.1 for eight in ten. About a quarter of those were measured as diffusivities, which we multiplied by our own heat capacities. For 19 oxide and nitride films the median was 0.8 too, but that range was 0.5 to 1.6, and it predicted the changes between one laboratory's films no better than assuming none. In–Zn and In–Ga–Zn oxides read 0.45 to 0.75, and no oxide of Hf or Zr could be checked. Other temperatures are nearly unchecked, and the cold values can be much lower still, as Si₃N₄'s was at 100 K.", "at_300_k_w_per_m_k": 0.758, "along_x_y_and_z_at_300_k_w_per_m_k": [0.725, 0.778, 0.769], "by_temperature_w_per_m_k": {"100 K": 0.42, "150 K": 0.553, "200 K": 0.647, "250 K": 0.712, "300 K": 0.758, "400 K": 0.813, "500 K": 0.842, "600 K": 0.86}}, "dielectric_response": {"method": "Perturbation theory in r²SCAN+rVV10 by our DFT code, on a shifted 2×2×2 mesh, with the ions' part from the harmonic modes at Γ. One soft mode can dominate that part in a cell.", "known_error": "These weren't themselves checked against measurements. In 356 oxide cells both constants were a median 2% above those of a method in VASP, whose static constant erred by about 25% against measured oxides. That one was 1.6 to 1.8 times too high for five of nine films with much La or Zr, and only 0.4 to 0.6 of the four highest measured constants, those of Nb₂O₅, SrTa₂O₆, LaLuO₃ and a bismuth borate.", "electronic_dielectric_constant": 4.01, "static_dielectric_constant": 17.8, "mean_born_charges_e": {"Hf": 4.83, "O": -2.21, "Si": 3.23, "Zn": 2.13}}, "run_times": ["r²SCAN+rVV10 relaxation, perturbation theory with a field and Allen–Feldman sums in our DFT code (102 atoms): 687 s on 16 vCPUs (AMD EPYC)."]}